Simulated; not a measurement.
{"formula": "Nd2Ni2In", "space_group": "P4/mbm", "property": "orbital make-up of the electronic states", "method": {"name": "r²SCAN, with Löwdin's projections of the states", "program": "our DFT code", "known_error": "In our tests on 61 crystals, our DFT code and VASP agreed within 0.05 eV on a centre and 1 point on a share nine times in ten, but another choice of orbitals often changes a share by 10 to 60% of itself, and typically moves a centre by 0.1 eV, or by 0.3 for an early metal's d and 0.7 for a metal's p."}, "notes": ["Our DFT code projects the states on free atoms' orbitals, made orthogonal by Löwdin's method, and our own script averages over energy, so counts and shares are approximate.", "A shell's centre is the mean energy of the middle 80% of its filled states, over all its element's atoms, and its marks are the means around their 10% and 90% points. Its count includes its share of the bonds, so a formally empty shell has one too.", "Energies are from the Fermi level, and states are counted down to −12 eV, or −17 for Nd 5d, In 5s and In 5p. A shell may have gaps between its marks, so its centre is a mean and needn't be a level. Weight in a distant band can pull a mark far out, and the centre too.", "Densities of states are of both spins, and are converged to about 5%, except beside narrow peaks and in dips. Those at the Fermi level are averaged over about 0.1 eV, so beside a steep edge they take in its tail.", "The rest of the states lies in shells that aren't named, such as most elements' outer s, or in no orbital, as between the atoms. Most metals' empty p shells aren't projected on, so their neighbours' counts and shares take in part of that weight.", "The d shell of Nd is wide enough to take in part of the neighbours' states, so its weight in the filled states and at the Fermi level can be too high.", "These states are calculated without spin–orbit coupling, which would split In 5p.", "The remaining notes are on the crystal's structure and ground state.", "A real form can lie above another if it is made at high pressure or temperature. DFT can also misrank two forms, as r²SCAN puts rutile above anatase, and hcp Co above bcc.", "Nd is calculated as trivalent, with its 4f electrons held in the core, so their moment and levels are left out. Its PAW file is pslibrary's, regenerated with an added f projector that was set by agreement with VASP."], "structure": {"cell": {"a": 7.507, "c": 3.815}, "sites": [["Nd", "4g", 0.1785, 0.6785, 0], ["Ni", "4h", 0.3844, 0.8844, 0.5], ["In", "2b", 0, 0, 0.5]], "relaxed_in": "r²SCAN", "starting_structure": "a calculated one from the Materials Project"}, "values": {"filled_shells": {"Nd 5d": {"electrons_per_atom": 2.3, "centre_eV": -2.13, "lower_mark_eV": -4.5, "upper_mark_eV": -0.4}, "Ni 3d": {"electrons_per_atom": 8.9, "centre_eV": -1.68, "lower_mark_eV": -2.5, "upper_mark_eV": -0.9}, "In 5s": {"electrons_per_atom": 1.2, "centre_eV": -5.76, "lower_mark_eV": -6.7, "upper_mark_eV": -2.8}, "In 5p": {"electrons_per_atom": 2.2, "centre_eV": -2.04, "lower_mark_eV": -4.0, "upper_mark_eV": -0.4}}, "states_at_the_fermi_level_per_eV_per_atom": 0.64, "mean_states_per_eV_per_atom_in_ranges_from_the_fermi_level": {"−1.5 to 0 eV": 1.3, "−0.3 to 0 eV": 0.69, "0 to 0.3 eV": 0.68, "0 to 1.5 eV": 0.68}, "shares_at_the_fermi_level_percent": {"Nd 5d": 39, "Ni 3d": 28, "In 5p": 19, "In 5s": 1, "the rest": 13}, "states_at_the_fermi_level_per_eV_per_atom_of_its_element": {"Nd 5d": 0.62, "Ni 3d": 0.44, "In 5s": 0.044, "In 5p": 0.61}}, "ground_state": {"method": "r²SCAN", "program": "our DFT code", "energy_above_hull_meV_per_atom": 25, "magnetic_order_without_4f_moments": "none"}, "notes_on_the_results": {"notes": ["Within 1.5 eV of the Fermi level the density of states, per eV and atom and averaged over about 0.1 eV, is highest (3.04) at −1.25 eV. It stays above half of that from −2.53 to −1.02 eV, which reaches beyond those 1.5 eV. Within 1.5 eV of the Fermi level it is lowest (0.58) at +0.75 eV.", "The remaining notes are on the crystal's structure and ground state.", "The crystal's relaxation began in space group Pbam with 10 atoms in the primitive cell, and ended within 0.03 Å of the higher symmetry of space group P4/mbm.", "The crystal lies 25 meV per atom above another structure of this formula, one built by analogy with a form of Sm₂Ni₂In, in space group Cmmm."]}, "run_times": {"this_property": ["Our DFT code, r²SCAN single point with density of states (10 atoms, 225 k-points, 1,377-point k-mesh for the density of states): 35 s on 16 vCPUs (AMD EPYC)."]}}